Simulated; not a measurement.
{"material": "amorphous Si₅₁B₂₇Ca₂₂ oxide", "nominal_atomic_percent": {"B": 10.21, "Ca": 8.32, "O": 62.19, "Si": 19.28}, "how_its_cells_were_made": "The learned potential PET-MAD-S 1.6 cooled 6 melts of about 98 atoms (starting temperature 3900 to 4300 K) at 110 to 120 K/ps, with its pressure corrected to DFT's, to 45% of their starting temperature, and then to 300 K in a few ps. VASP, in r²SCAN+rVV10 without spin, then relaxed each glass's atoms and volume at 0 K. Springs kept the hot anions from pairing. So fast a quench leaves more disorder than a real glass has, and the composition may really crystallise or unmix.", "caution": "Some of these results are doubtful; see the notes after them.", "cell": "Number 4 of 6. One cell's values scatter about the glass's.", "atoms_in_the_cell": {"B": 10, "Ca": 8, "O": 61, "Si": 19}, "structure": {"method": "A learned potential's quench, last relaxed in r²SCAN+rVV10 by our DFT code.", "cubic_cell_side_angstrom": 11.091, "positions_angstrom": {"B": [[7.65, 5.31, 10.98], [1.11, 6.06, 10.7], [9.35, 0.8, 5.13], [0.59, 4.29, 7.06], [2.42, 8.25, 9.99], [10.21, 1.02, 2.87], [9.01, 7.32, 0.6], [6.37, 2.75, 8.75], [2.28, 2.22, 0.31], [4.22, 7.84, 3.72]], "Ca": [[8.99, 3.04, 7.67], [4.77, 6.84, 0.6], [8.87, 1.46, 10.84], [4.0, 10.45, 9.06], [9.37, 6.68, 6.73], [7.18, 8.59, 3.55], [3.62, 4.71, 8.11], [6.48, 7.16, 8.73]], "O": [[6.46, 3.18, 7.41], [8.76, 6.14, 0.01], [7.2, 10.2, 1.58], [10.06, 2.89, 9.6], [3.63, 4.96, 10.42], [1.05, 6.0, 0.99], [4.93, 3.56, 4.43], [3.21, 9.87, 6.46], [5.3, 3.86, 1.04], [0.99, 3.03, 7.47], [1.15, 7.26, 5.25], [7.35, 2.03, 9.25], [2.82, 1.14, 8.37], [5.31, 0.54, 2.84], [1.83, 1.69, 1.48], [4.66, 1.05, 5.27], [8.85, 7.52, 1.97], [0.56, 5.1, 9.89], [6.96, 1.91, 4.46], [9.44, 0.34, 3.92], [9.05, 7.4, 4.53], [10.43, 9.77, 9.08], [0.39, 7.58, 7.7], [5.21, 3.21, 9.39], [9.3, 1.25, 6.28], [7.16, 4.52, 5.38], [9.87, 0.94, 1.63], [7.1, 3.96, 2.88], [1.6, 7.16, 10.09], [1.52, 9.82, 4.43], [3.3, 2.95, 6.42], [1.74, 0.97, 5.94], [9.51, 8.35, 10.97], [5.36, 5.65, 7.2], [8.04, 10.25, 10.09], [1.62, 5.27, 7.02], [6.67, 10.33, 4.74], [5.6, 10.95, 0.02], [6.97, 1.79, 1.25], [2.87, 7.83, 3.33], [6.4, 8.29, 10.83], [1.37, 4.02, 2.75], [4.56, 8.05, 5.06], [5.18, 7.64, 2.8], [7.88, 5.36, 7.73], [3.62, 8.44, 10.5], [1.45, 2.74, 10.47], [2.76, 2.23, 3.87], [10.44, 4.63, 6.78], [6.48, 5.7, 10.51], [3.62, 2.26, 0.08], [8.51, 8.11, 8.41], [3.03, 7.34, 7.13], [5.15, 8.78, 7.72], [7.87, 4.0, 0.36], [10.66, 3.85, 0.89], [0.16, 1.74, 3.47], [1.92, 9.26, 9.12], [0.16, 8.05, 3.03], [10.37, 5.59, 2.94], [0.63, 9.97, 6.87]], "Si": [[0.08, 3.62, 10.44], [2.19, 1.94, 7.18], [4.43, 3.63, 10.77], [1.51, 2.4, 2.89], [6.55, 3.48, 4.31], [6.64, 4.75, 6.94], [1.44, 8.25, 3.97], [6.82, 9.77, 0.0], [9.07, 9.04, 9.56], [3.89, 2.45, 4.98], [0.55, 9.15, 8.23], [1.55, 6.87, 6.76], [9.89, 7.13, 3.2], [1.81, 10.46, 5.88], [4.11, 8.5, 6.56], [6.15, 0.41, 1.51], [5.96, 0.58, 4.4], [0.29, 4.87, 1.91], [6.8, 3.41, 1.4]]}}, "density": {"method": "The volume that VASP's r²SCAN+rVV10 gave after the learned potential's quench.", "known_error": "It was 4% from the measured density (root mean square) in 45 oxide glasses and dense films.", "g_per_cm3": 2.36}, "thermal_conductivity": {"method": "Calculated by the harmonic theory of Allen and Feldman, in r²SCAN+rVV10 without spin, by our plane-wave PAW DFT code. That relaxed the cell's atoms again at its volume, to 0.003 eV/Å, and found its force constants by perturbation theory, at 500 eV and Γ. They were interpolated to 4×4×4 wavevectors, with the long-ranged forces of the Born charges. A mode's diffusivity sums its couplings to the others by the heat flux, and we gave that sum's delta function a Gaussian's standard deviation of 1.5 meV, which is four spacings of the lower half of the modes. The modes have Bose–Einstein statistics, and the structure is frozen at every temperature. Anharmonicity, the long free paths of sound waves, any electrons' heat and a film's interfaces are left out.", "known_error": "It usually reads low, and it failed its check on films. For about 55 bulk oxide glasses at room temperature, it gave a median 0.8 of the measured value, and 0.65 to 1.1 for eight in ten. About a quarter of those were measured as diffusivities, which we multiplied by our own heat capacities. For 19 oxide and nitride films the median was 0.8 too, but that range was 0.5 to 1.6, and it predicted the changes between one laboratory's films no better than assuming none. In–Zn and In–Ga–Zn oxides read 0.45 to 0.75, and no oxide of Hf or Zr could be checked. Other temperatures are nearly unchecked, and the cold values can be much lower still, as Si₃N₄'s was at 100 K.", "at_300_k_w_per_m_k": 0.615, "along_x_y_and_z_at_300_k_w_per_m_k": [0.589, 0.597, 0.659], "by_temperature_w_per_m_k": {"100 K": 0.336, "150 K": 0.447, "200 K": 0.521, "250 K": 0.574, "300 K": 0.615, "400 K": 0.672, "500 K": 0.709, "600 K": 0.734}}, "dielectric_response": {"method": "Perturbation theory in r²SCAN+rVV10 by our DFT code, on a shifted 2×2×2 mesh, with the ions' part from the harmonic modes at Γ. One soft mode can dominate that part in a cell.", "known_error": "These weren't themselves checked against measurements. In 356 oxide cells both constants were a median 2% above those of a method in VASP, whose static constant erred by about 25% against measured oxides. That one was 1.6 to 1.8 times too high for five of nine films with much La or Zr, and only 0.4 to 0.6 of the four highest measured constants, those of Nb₂O₅, SrTa₂O₆, LaLuO₃ and a bismuth borate.", "electronic_dielectric_constant": 2.34, "static_dielectric_constant": 5.29, "mean_born_charges_e": {"B": 2.13, "Ca": 2.34, "O": -1.62, "Si": 3.08}}, "notes_on_the_results": {"caution": ["In this cell, as last relaxed in r²SCAN+rVV10 by our DFT code, boron has only two neighbours within 2 Å at 1 of 10 sites. The learned potential's fast quench often leaves such atoms, which a real glass needn't have. In r²SCAN+rVV10, cells with them typically have a harmonic mode at 1,800 to 2,100 cm⁻¹, which cells without them lack."]}, "run_times": ["r²SCAN+rVV10 relaxation, perturbation theory with a field and Allen–Feldman sums in our DFT code (98 atoms): 397 s on 16 vCPUs (AMD EPYC)."]}